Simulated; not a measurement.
{"formula": "LiBaAs", "space_group": "P-6m2", "property": "band gap under pressure", "method": {"name": "r²SCAN+rVV10, from cells of slightly less and more volume with the shape and atoms relaxed, at 0 K", "program": "dft", "known_error": "In our tests of r²SCAN on nine mostly stiff crystals without moments, the gap's dE/d ln V was on average 1.0 eV from the measured one and its dE/dP 7 meV per GPa, though a soft crystal's error per GPa can be many times that."}, "notes": ["The remaining notes are on the crystal's structure and ground state.", "A real form can lie above another if it is made at high pressure or temperature. DFT can also misrank two forms, as r²SCAN puts rutile above anatase, and hcp Co above bcc."], "caution": "Some of these results are doubtful; see the notes after them.", "values": {"gap_slope_with_pressure_meV_per_GPa": -9.7, "gap_slope_with_log_volume_eV": 0.37, "least_direct_gap_slope_with_log_volume_eV": 0.37, "hydrostatic_bulk_modulus_GPa": 38.2}, "structure": {"cell": {"a": 4.506, "c": 4.571}, "sites": [["Li", "1a", 0, 0, 0], ["Ba", "1d", "1/3", "2/3", 0.5], ["As", "1e", "2/3", "1/3", 0]], "relaxed_in": "r²SCAN+rVV10", "starting_structure": "a calculated one from the Materials Project"}, "ground_state": {"method": "r²SCAN+rVV10", "program": "dft", "energy_above_hull_meV_per_atom": 44, "band_gap_eV": 0.95, "magnetic_order": "none"}, "notes_on_the_results": {"notes": ["With 2% less and more volume (steps of 0.02 in ln V), and the shape and atoms relaxed, the pressure changes by +0.79 and −0.73 GPa, which is a bulk modulus of 38.2 GPa. Each 1% of volume changes a by 0.33% and c by 0.34%.", "The r²SCAN+rVV10 gap changes by −9 meV when squeezed and by +5 meV when stretched, so dE/d ln V is 0.37 eV and dE/dP is −9.7 meV per GPa. The two sides differ, so that slope is rough.", "The gap stays direct, so the least direct gap has nearly the same slope.", "A slope of under 1 eV in the volume is within the method's error, so even its sign is unsure.", "The remaining notes are on the crystal's structure and ground state.", "The crystal lies 44 meV per atom above another structure of this formula, one built by analogy with a form of LiBaP, in space group P6_3/mmc.", "At its size, the gap in r²SCAN+rVV10 is typically 20 to 40% too narrow, by our tests, and can be under half the real one."]}, "run_times": {"this_property": ["r²SCAN+rVV10 relaxation in a fixed cell, 5 runs (3 atoms, 8×8×8 k-mesh, 1 step): 8 to 12 s each on 4 vCPUs (AMD EPYC), summing to 51 s.", "r²SCAN+rVV10 single point with band energies, 3 runs (3 atoms, 7×7×7 k-mesh, bands at 56 k-points): 7 to 8 s each on 4 vCPUs (AMD EPYC), summing to 23 s.", "Together these used 4.9 vCPU-minutes."]}}